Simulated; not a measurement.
{"formula": "MgZn2Ti3O8", "space_group": "C2/m", "property": "effective masses", "method": {"name": "r²SCAN+U without spin–orbit coupling or phonons, as the bare bands' conductivity masses, averaged over each edge's carriers at 300 K", "program": "The DFT code and BoltzTraP2 26.3.1"}, "notes": ["A carrier's mass is the harmonic mean over directions.", "The distance to the next band is the least at one k-point, among the states within 0.1 eV of the edge.", "The moments are held in their order, which a real crystal may have lost at 300 K. Another order, even of nearly the same energy, can halve or double a heavy mass.", "These masses can depend strongly on the U, and with the same U two codes differed by a quarter in one of our tests. Real carriers in such a crystal may hop as small polarons, which are left out.", "The remaining notes are on the crystal's structure and ground state.", "r²SCAN+U can choose the wrong magnetic order, or give one to a crystal that really has none.", "A U can give moments to a compound with one d electron that really has none, as it does the metal SrVO₃, and VO₂, whose ions really pair.", "With a U, an order of the d orbitals can distort a crystal far more than it really does."], "caution": "Some of these results are doubtful; see the notes after them.", "values": {"electron_mass_mₑ": 1.7, "electron_masses_by_direction_mₑ": {"along b": 0.96, "at 4° from c": 1.7, "at 4° from the normal to the bc plane": 5.5}, "electron_density_of_states_mass_mₑ": 1.7, "effective_density_of_conduction_states_at_300_K_per_cm3": 5.8e+19, "distance_to_the_next_conduction_band_of_its_spin_eV": 0.07, "hole_mass_mₑ": 8.3, "hole_masses_by_direction_mₑ": {"along c": 5.3, "along b": 7.8, "normal to the bc plane": 22}, "hole_density_of_states_mass_mₑ": 6.6, "effective_density_of_valence_states_at_300_K_per_cm3": 4.3e+20, "distance_to_the_next_valence_band_of_its_spin_eV": 0.0}, "structure": {"cell": {"a": 10.315, "b": 6.004, "c": 5.97, "beta": 124.6}, "sites": [["Mg", "2a", 0, 0, 0], ["Zn", "4i", 0.3775, 0, 0.1325], ["Ti", "2c", 0, 0, 0.5], ["Ti", "4f", 0.25, 0.25, 0.5], ["O", "4i", 0.2374, 0, 0.7284], ["O", "4i", 0.2444, 0, 0.2756], ["O", "8j", 0.0066, 0.2275, 0.2668]], "relaxed_in": "r²SCAN+U (U = 1.4 eV on Ti)", "starting_structure": "a calculated one from the Materials Project"}, "ground_state": {"method": "r²SCAN+U", "program": "dft", "energy_above_hull_meV_per_atom": 32, "magnetic_order": "antiferromagnetic"}, "notes_on_the_results": {"notes": ["The gap of these bands, 0.77 eV, is well under HSE06's, 1.56, but HSE06 can overstate the gaps of such compounds, so either may be the nearer.", "The magnetic cell is twice as large as the crystal's primitive cell. That folds the bands, so the next band can be the same one, brought from another wavevector.", "The remaining notes are on the crystal's structure and ground state.", "The crystal's relaxation began in space group R-3m with 14 atoms in the primitive cell, and didn't keep that symmetry.", "Learned potentials relaxed some other structures of this formula and put them higher, and DFT didn't calculate them, so one may still be lower."], "on_the_method": {"known_error": "We have no test on magnets or on bands as narrow as its holes', whose masses depend strongly on the functional and the U, and whose real carriers often hop as small polarons."}}, "run_times": {"this_property": ["r²SCAN+U single point with band energies, 5 runs (28 atoms, 126 k-points, spin-polarised): from 39 s (bands at 63 k-points) to 1.7 min (bands at 320 k-points) on 16 vCPUs (AMD EPYC), summing to 5.9 min.", "BoltzTraP2, band interpolation and Boltzmann transport (28 atoms, 12 bands, 566 irreducible k-points): 8 s on 4 vCPUs (AMD EPYC).", "Together these used 95 vCPU-minutes."]}}